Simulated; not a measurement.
{"property": "how strain changes a hop's barrier", "host": "zinc-blende AlAs", "formula": "AlAs", "defect": "Zr on a site of Al paired with a vacancy of Al", "symbol": "Zr_Al–v_Al", "method": "Plane-wave PAW DFT, in a supercell of 256 sites with one k-point away from Γ, Gaussian smearing of 0.01 eV and no symmetry, at 0 K and without vibrations, dispersion or spin–orbit coupling. The starts are the lowest form and the highest saddle of the lowest path for long-range travel that a search with elastic bands had found in r²SCAN, without strain and with an older build. That path keeps the vacancy within 5.6 Å of the guest. r²SCAN relaxed the atoms to 0.005 eV/Å without strain, and to 0.01 at each strain of the series. The saddle, to twice those forces, came from a minimum-mode search that tested its curvature and order once but not its ends, and was mostly followed by relaxations across that mode and our own Newton steps along it. HSE06 and PBEsol each moved the atoms again, without strain. Each method has its own lattice and elastic constants, and its cutoff's middle is 450 eV in r²SCAN, 390 eV in HSE06 and 390 eV in PBEsol. Each relaxed cell was searched for lower electronic states. A strained one starts from the unstrained structure and magnetic order, so another form may come lower under strain. Dipoles come from the stress less the perfect supercell's, averaged over the defect's own symmetry. Charged formation energies have Kumagai and Oba's correction, with r²SCAN's static permittivity and its slope in the strain. Their dipoles take the band edge's own slope, in place of the program's estimated offset. A barrier is a plain difference of energies.", "known_error": "This kind missed its check against measurements. The main methods missed five measured migration volumes, all small, by 93% of their mean size on average. Only one was in a host with a gap, germanium, where r²SCAN has the right sign but over twice the size. No saddle's anisotropy was checked. A migration volume can depend on the supercell's size, mostly in oxides and Ge. In r²SCAN a larger supercell changed 13 of 77 migration volumes by over 10% and 0.5 Å³, with a median of 19% among those. Ten of them were among the 32 in oxides, and two among the five in Ge.", "definitions": "Strain and stress are positive in tension. The conventional cell's a lies along x and its b in the plane of x and y, and tensors are listed as xx, yy, zz, yz, xz and xy. The elastic dipole is minus the formation energy's slope in the strain, with the atoms' chemical potentials fixed. The relaxation volume is that energy's slope in the pressure, where 1 Å³ is 6.24 meV/GPa. It's the crystal's change of volume at a fixed number of sites. An atom's listed neighbours are only its nearest, and may leave out bonds that are over about a tenth longer. So these volumes and the series leave out the new site that a vacancy's atom may take elsewhere, which its formation volume and enthalpy would include. A charged defect's values depend on where its electrons go, and have the Fermi level tied to the valence band's top unless they name the conduction band. Where a strain splits either edge, dipoles and slopes take its mean. The barrier is the saddle's energy over the lowest form's, which needn't lie beside it, and leaves out the defect's formation. The migration dipole is the saddle's less the mean over the lowest form's orientations, and a positive migration volume means that pressure raises the barrier. Under biaxial strain the crystal is a film on the named plane with a free face, and under uniaxial stress a bar along the named direction with free sides, both by linear elasticity. Slopes are for the printed orientation under each equivalent plane or direction. The series takes at each sign the one that lowers the energy most, as if the defect could turn, and does so for the form and the saddle separately, so it gives the easiest copy of this hop, which needn't be enough for long-range travel. The barrier's slopes hold only while a strain splits the lowest form's orientations by less than kT.", "notes": ["Another form lay within 0.15 eV of the lowest, and could fall below it under strain.", "This charge needn't be the stable one at a given Fermi level.", "At a biaxial strain of +1% in r²SCAN, the saddle may have changed its form, as an atom moved 0.31 Å.", "At a biaxial strain of +2% in r²SCAN, the saddle may have changed its form, as an atom moved 0.43 Å."], "host_crystal": {"space_group": "F-43m", "a_b_c_Å": {"r²SCAN": [5.679, 5.679, 5.679], "HSE06": [5.683, 5.683, 5.683], "PBEsol": [5.674, 5.674, 5.674]}, "volume_per_atom_Å3": {"r²SCAN": 22.89, "HSE06": 22.94, "PBEsol": 22.84}, "bulk_modulus_GPa": {"r²SCAN": 76, "HSE06": 76, "PBEsol": 72}, "elastic_constants_in_r²SCAN_GPa": {"C11": 116, "C12": 55, "C44": 58}, "band_gap_eV": {"r²SCAN": 1.81, "HSE06": 2.09, "PBEsol": 1.34}, "gap_under_pressure_meV_per_GPa": {"r²SCAN": -19.6, "HSE06": -21.4, "PBEsol": -23.3}}, "lowest_form": {"charge": -2, "net_spin_μB": 0, "structure_in_r²SCAN": {"point_group_within_0.04_Å": "mm2", "in_words": "One Zr lies between the sites, with 1 As at 2.45 Å, 4 As at 2.79 Å and 2 Al at 3.10 Å. A site of Al, which in the perfect crystal has 4 neighbours at a mean 2.46 Å, is empty, with 1 As at 2.23 Å, 2 As at 2.42 Å and 1 As at 2.59 Å from its middle. A second has the same distances.", "nearest_atoms_Å": ["Zr 0.00 0.00 -0.54", "As -2.70 2.70 1.57", "As 2.71 -2.71 1.57", "As -0.03 -2.72 -1.16", "As 2.72 0.03 -1.16", "As -2.72 -0.04 -1.17", "As 0.04 2.72 -1.16", "As 0.00 0.00 1.91", "Al -1.57 -1.57 -2.71", "Al 1.57 1.57 -2.71"]}, "Bader_charges_and_volumes_in_r²SCAN": "Zr +1.82 e and 15.4 Å³; the perfect host's Al +2.11 e and 7.2 Å³; the perfect host's As -2.11 e and 38.6 Å³", "elastic_dipole_eV": {"r²SCAN": [-4.2, -4.2, 0.9, 0.0, 0.0, 2.1], "HSE06": [-4.7, -4.7, 0.1, 0.0, 0.0, 2.1], "PBEsol": [-6.7, -6.7, -2.9, 0.0, 0.0, 1.9]}, "relaxation_volume_Å3": {"r²SCAN": -5.3, "HSE06": -6.6, "PBEsol": -12.1}, "relaxation_volume_with_the_Fermi_level_at_the_conduction_band_Å3": {"r²SCAN": 1.0, "HSE06": 0.2, "PBEsol": -4.6}}, "saddle": {"charge": -2, "net_spin_μB": 0, "structure_in_r²SCAN": {"point_group_within_0.04_Å": "m", "in_words": "One Zr has 4 As at 2.54 to 2.63 Å and 1 Al at 3.21 Å, and lies on a site of Al, which in the perfect crystal has 4 neighbours at a mean 2.46 Å. One Al lies between the sites, with 1 As at 2.31 Å, 2 As at 2.64 Å and 1 Zr at 3.21 Å. A site of Al, which in the perfect crystal has 4 neighbours at a mean 2.46 Å, is empty, with 3 As at 2.21 to 2.42 Å and 1 As at 2.59 Å from its middle. A second has the same distances. The host's other largest moves are Al by 0.33 Å.", "nearest_atoms_Å": ["Zr 2.06 -1.11 1.11", "Al -0.24 0.47 -0.47", "As -2.18 3.01 2.37", "As -2.18 -2.37 -3.01", "As -2.54 0.31 -0.31", "As 0.43 0.33 2.43", "As 0.43 -2.43 -0.33", "As 0.53 0.39 -2.99", "As 0.53 2.99 -0.39", "As 3.49 -2.66 2.66", "As 3.44 0.48 -0.48", "Al 2.07 1.95 -1.95"]}, "Bader_charges_and_volumes_in_r²SCAN": "Zr +1.69 e and 16.8 Å³; Al +1.87 e and 9.0 Å³", "elastic_dipole_eV": {"r²SCAN": [2.9, -2.7, -2.7, -3.4, -1.1, 1.1], "HSE06": [2.0, -3.7, -3.7, -3.6, -1.0, 1.0], "PBEsol": [-1.6, -6.2, -6.2, -3.8, -1.0, 1.0]}, "relaxation_volume_Å3": {"r²SCAN": -1.8, "HSE06": -3.7, "PBEsol": -10.3}, "relaxation_volume_with_the_Fermi_level_at_the_conduction_band_Å3": {"r²SCAN": 4.5, "HSE06": 3.1, "PBEsol": -2.9}}, "hop": {"largest_moves_between_its_ends": "Al by (0.0, 2.8, 2.8) Å", "barrier_eV": {"r²SCAN": 1.94, "HSE06": 1.97, "PBEsol": 1.77}, "migration_dipole_eV": {"r²SCAN": [5.4, -0.2, -0.2, -3.4, -1.1, 1.1], "HSE06": [5.1, -0.5, -0.5, -3.6, -1.0, 1.0], "PBEsol": [3.9, -0.7, -0.7, -3.8, -1.0, 1.0]}, "migration_volume_Å3": {"r²SCAN": 3.5, "HSE06": 2.9, "PBEsol": 1.8}, "slopes_of_the_barrier": {"meV_per_%_of_biaxial_strain": {"(0 0 1), (0 1 0)": {"r²SCAN": -54, "HSE06": -51, "PBEsol": -39}, "(1 0 0)": {"r²SCAN": 56, "HSE06": 59, "PBEsol": 54}}, "meV_per_%_of_strain_under_uniaxial_stress": {"[1 1 0], [1 0 -1]": {"r²SCAN": -38, "HSE06": -36, "PBEsol": -30}, "[1 -1 0], [1 0 1]": {"r²SCAN": -15, "HSE06": -14, "PBEsol": -8}, "[0 1 1]": {"r²SCAN": 62, "HSE06": 66, "PBEsol": 65}, "[0 1 -1]": {"r²SCAN": -7, "HSE06": -8, "PBEsol": -13}}}, "classical_rates_with_an_assumed_prefactor_of_1e13_per_s": {"at_400_°C": {"log10_of_hops_per_s": {"r²SCAN": -1.6, "HSE06": -1.7, "PBEsol": -0.2}, "factor_at_1_GPa_of_pressure": {"r²SCAN": 0.69, "HSE06": 0.73, "PBEsol": 0.83}, "range_of_the_methods_in_decades": 1.5}}}, "agreement_of_the_methods": "Each of the defect's volumes and slopes has 3 methods. Of the 11 that aren't close to zero, they differ on the sign of 2 (the volume of the lowest form at the conduction band and the volume of the saddle at the conduction band), and their range is a median 45% of the largest size.", "series_in_r²SCAN": {"hydrostatic_pressure": {"volume_change_%": [-1.5, 0.0, 1.5], "pressure_GPa": [1.17, 0.0, -1.1], "lowest_form": {"mean_distance_from_Zr_to_its_1_nearest_As_Å": [2.447, 2.454, 2.46], "mean_distance_from_an_empty_site_of_Al_to_its_neighbours_Å": [2.394, 2.417, 2.441]}, "saddle": {"mean_distance_from_Zr_to_its_4_nearest_As_Å": [2.577, 2.583, 2.59], "mean_distance_from_an_empty_site_of_Al_to_its_neighbours_less_any_that_has_left_its_site_Å": [2.361, 2.392, 2.424]}, "barrier_eV": [1.965, 1.944, 1.916]}, "biaxial_strain_on_(0 0 1)_unless_another_is_named": {"strain_%": [-2.0, -1.0, 0.0, 1.0, 2.0], "stress_GPa": [-2.55, -1.23, 0.0, 1.15, 2.24], "volume_change_per_unit_strain": 1.05, "lowest_form": {"plane": ["(0 0 1)", "(0 0 1)", null, "(0 1 0)", "(0 1 0)"], "mean_distance_from_Zr_to_its_1_nearest_As_Å": [2.451, 2.452, 2.454, 2.46, 2.467], "mean_distance_from_an_empty_site_of_Al_to_its_neighbours_Å": [2.393, 2.404, 2.417, 2.436, 2.455]}, "saddle": {"plane": ["(1 0 0)", "(1 0 0)", null, "(0 0 1)", "(0 0 1)"], "mean_distance_from_Zr_to_its_4_nearest_As_Å": [2.576, 2.58, 2.583, 2.589, 2.593], "mean_distance_from_an_empty_site_of_Al_to_its_neighbours_less_any_that_has_left_its_site_Å": [2.346, 2.368, 2.392, 2.422, 2.439]}, "barrier_eV": [1.938, 1.947, 1.944, 1.891, 1.837]}, "uniaxial_stress_along_[1 1 0]_unless_another_is_named": {"strain_%": [-1.0, 0.0, 1.0], "stress_GPa": [-1.2, 0.0, 1.15], "volume_change_per_unit_strain": 0.52, "lowest_form": {"direction": ["[1 -1 0]", null, "[1 0 -1]"], "mean_distance_from_Zr_to_its_1_nearest_As_Å": [2.454, 2.454, 2.457], "mean_distance_from_an_empty_site_of_Al_to_its_neighbours_Å": [2.41, 2.417, 2.426]}, "saddle": {"direction": ["[0 1 1]", null, "[1 1 0]"], "mean_distance_from_Zr_to_its_4_nearest_As_Å": [2.583, 2.583, 2.586], "mean_distance_from_an_empty_site_of_Al_to_its_neighbours_less_any_that_has_left_its_site_Å": [2.378, 2.392, 2.408]}, "barrier_eV": [1.932, 1.944, 1.915]}}, "run_times": ["r²SCAN relaxation and search for lower states of the perfect supercell, in the DFT code (256 atoms): 180 s on 32 vCPUs (AMD EPYC).", "r²SCAN relaxation and search for lower states, in the DFT code (255 atoms): 530 s on 32 vCPUs (AMD EPYC 9755).", "r²SCAN relaxations and searches for lower states under strain of the perfect supercell, in the DFT code, 8 runs (256 atoms): 357 to 1,077 s each on 32 vCPUs (AMD EPYC, AMD EPYC 9755, Intel Xeon).", "r²SCAN relaxations and searches for lower states under strain, in the DFT code (255 atoms): 3,378 s on 32 vCPUs (Intel Xeon).", "r²SCAN saddle search and search for lower states, in the DFT code (255 atoms): 2,218 s on 32 vCPUs (AMD EPYC 9755).", "r²SCAN saddle searches and searches for lower states under strain, in the DFT code (255 atoms): 7,486 s on 32 vCPUs (Intel Xeon 6975P-C).", "HSE06 relaxation and search for lower states of the perfect supercell, in the DFT code (256 atoms): 62 s on one H200.", "HSE06 relaxation and search for lower states, in the DFT code (255 atoms): 76 s on one H100.", "HSE06 saddle search and search for lower states, in the DFT code (255 atoms): 79 s on one H100.", "PBEsol relaxation and search for lower states of the perfect supercell, in the DFT code (256 atoms): 256 s on 16 vCPUs (AMD EPYC).", "PBEsol relaxation and search for lower states, in the DFT code (255 atoms): 542 s on 16 vCPUs (Intel Xeon 6975P-C).", "PBEsol saddle search and search for lower states, in the DFT code (255 atoms): 398 s on 16 vCPUs (Intel Xeon 6975P-C)."]}